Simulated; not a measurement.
{"formula": "CsAgPdF6", "space_group": "P312", "property": "electric field gradients and quadrupole couplings", "method": {"name": "r²SCAN", "program": "dft", "known_error": "In our tests on 74 crystals, 83 quadrupole couplings of various elements lay typically 10% from the measured ones, and within 25% four times in five, though small ones can be far off."}, "notes": ["The gradients are for atoms at rest. Vzz is the tensor's principal value of largest size. A coupling is the size of eQVzz/h, for the isotope's tabulated quadrupole moment Q (Stone, IAEA, INDC(NDS)-0833, 2021).", "The remaining notes are on the crystal's structure and ground state.", "r²SCAN puts Cu's and Ag's filled d levels too high, so such a compound's gap is typically 1 to 2 eV too narrow, and can close."], "structure": {"cell": {"a": 5.978, "c": 6.052}, "sites": [["Cs", "1a", 0, 0, 0], ["Ag", "1d", "1/3", "2/3", 0.5], ["Pd", "1f", "2/3", "1/3", 0.5], ["F", "6l", 0.4051, 0.0618, 0.678]], "relaxed_in": "r²SCAN", "starting_structure": "a calculated one from the Alexandria database"}, "values": {"sites": {"Cs": {"Vzz_1e21_V_per_m2": -5.46, "asymmetry": 0.0, "Vzz_axis": "along c", "isotope": "133Cs", "quadrupole_coupling_size_MHz": 0.453, "highest_NQR_line_MHz": 0.097}, "Ag": {"Vzz_1e21_V_per_m2": 6.58, "asymmetry": 0.0}, "Pd": {"Vzz_1e21_V_per_m2": null}, "F": {"Vzz_1e21_V_per_m2": 20.6, "asymmetry": 0.19}}}, "ground_state": {"method": "r²SCAN", "program": "dft", "energy_above_hull_meV_per_atom": 39, "magnetic_order": "none"}, "notes_on_the_results": {"notes": ["In 10²¹ V/m², Vzz comes out as −1.01 (asymmetry 0.00) at Pd. That isn't given as a value, since it's what is left of large parts that cancel, on which our codes have disagreed."]}, "run_times": {"this_property": ["r²SCAN single point with electric field gradients (9 atoms, 294 k-points): 25 s on 4 vCPUs (Intel Xeon)."]}}